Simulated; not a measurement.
{"formula": "Fe2Rh3Cu", "space_group": "P-3m1", "property": "magnetic ground state among collinear orders", "method": {"name": "r²SCAN", "program": "dft", "known_error": "On metals of V to Ni other than oxides and halides in our tests, it told rightly whether a magnet has a net moment or is an antiferromagnet in 82 of 96, made strong magnets' net moments 14% too large on average, and gave moments to 13 of 22 that have no magnetic order. Its competing phases and elements may have used any of our builds. Put on one zero, their energies agreed within 0.13 meV per atom in nine of ten, but about one magnetic run in fifty ended in another state."}, "notes": ["The moments are spins alone, and a site's is that within a sphere whose radius is about 0.4 of its atom's shortest bond.", "A label such as Fe1 counts that element's sites, in the structure's order.", "Moments that are too large can reverse the polarisation's sign, as they do in iron.", "r²SCAN puts the magnetic metals Cr, Fe and Co too low in energy beside many of their compounds, so one that has been made can seem unstable, most of all where that element is among its competing phases.", "In our tests r²SCAN made most magnetic metals' net moments too large, a few by over half. A weak moment can be several times too large, and even a large one may not be real."], "caution": "Some of these results are doubtful; see the notes after them.", "values": {"magnetic_order": "ferromagnetic", "kind_of_order_is_decided_in_this_method": true, "net_moment_μB_per_formula_unit": 9.42, "magnetisation_T": 1.39, "site_moments_μB": {"Fe1": 3.45, "Fe2": 3.39, "Fe3": 3.38, "Rh1": 0.95, "Rh2": 0.85, "Rh3": 1.02, "Cu": 0.09}, "spin_polarisation_at_fermi_level_percent": -63, "list_of_orders": [{"order": "parallel spins", "energy_meV_per_magnetic_atom": 0}, {"order": "spins opposed in none of the Fe1–Fe3 pairs at 3.02 Å and all of the Fe2–Fe3 pairs at 4.14 Å", "energy_meV_per_magnetic_atom": 63}, {"order": "spins opposed in half of the Fe1–Fe3 pairs at 3.02 Å and half of the Fe2–Fe3 pairs at 4.14 Å", "energy_meV_per_magnetic_atom": 111}, {"order": "spins opposed in all of the Fe1–Fe3 pairs at 3.02 Å and none of the Fe2–Fe3 pairs at 4.14 Å", "energy_meV_per_magnetic_atom": 118}]}, "structure": {"cell": {"a": 4.207, "c": 10.305}, "sites": [["Fe", "1a", 0, 0, 0], ["Fe", "1b", 0, 0, 0.5], ["Fe", "2d", "1/3", "2/3", 0.1748], ["Rh", "2c", 0, 0, 0.2467], ["Rh", "2d", "1/3", "2/3", 0.4186], ["Rh", "2d", "1/3", "2/3", 0.9201], ["Cu", "2d", "1/3", "2/3", 0.668]], "relaxed_in": "r²SCAN", "starting_structure": "a guess, made by putting other elements into another crystal's structure, and relaxing or resizing it with learned potentials"}, "ground_state": {"method": "r²SCAN", "program": "dft", "energy_above_hull_meV_per_atom": 17}, "notes_on_the_results": {"notes": ["By their coarse meshes of k-points, the list's energies can be several meV off.", "The polarisation is averaged over about 0.1 eV, and is negative since it favours the minority spin.", "This is the lowest state found from 14 collinear starts. The list's distances and energies, per Fe, are from rougher runs with fewer k-points, on the structure relaxed from parallel spins. With the two compared states relaxed and with the full k-points, the best other state lies 62 meV per Fe higher. The list leaves out further states, from +111 up.", "The ground state leaves out spin–orbit coupling, which is strong on Rh, and can change or remove the moments, and with them the order and any gap."]}}